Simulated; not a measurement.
{"formula": "Ga2SeS2", "space_group": "Imm2", "property": "elastic stiffness", "method": {"name": "r²SCAN, from the stresses under strains of about 1% with the atoms relaxed, at 0 K", "program": "dft", "known_error": "In our tests of r²SCAN on semiconductors and insulators without moments, the bulk modulus was typically 6% from the measured one (167 crystals), and the shear modulus 4%, mostly too high (57)."}, "notes": ["The constants are the independent ones, in Voigt's notation, with x along a and y in the plane of a and b.", "The first three moduli are a polycrystal's, as Hill's means of Reuss's and Voigt's bounds, and they give the sound speeds and the Debye temperature. The hydrostatic bulk modulus is a single crystal's, in the limit of zero pressure. The minimum conductivity is Cahill's estimate of what vibrations alone would carry in the same solid fully disordered, at high temperature, and isn't the crystal's.", "An elastically stable crystal can still have unstable vibrations.", "The remaining notes are on the crystal's structure and ground state.", "The gap in r²SCAN is typically 20 to 30% too narrow, by our tests."], "structure": {"cell": {"a": 3.703, "b": 11.458, "c": 5.411}, "sites": [["Ga", "4d", 0, 0.1619, 0], ["Se", "2a", 0, 0, 0.2591], ["S", "4d", 0, 0.3308, 0.2391]], "relaxed_in": "r²SCAN", "starting_structure": "a calculated one, made by putting other elements into a structure from the Materials Project or the Crystallography Open Database and relaxing it with the learned potential PET-OMat"}, "values": {"bulk_modulus_GPa": 36.1, "shear_modulus_GPa": 23.5, "young_modulus_GPa": 58.0, "poisson_ratio": 0.23, "elastically_stable": true, "elastic_constants_GPa": {"C11": 116, "C12": 4.0, "C13": 21.0, "C22": 68.4, "C23": 23.5, "C33": 51.5, "C44": 31.1, "C55": 28.1, "C66": 11.0}, "density_g_per_cm3": 4.09, "hydrostatic_bulk_modulus_GPa": 35.2, "bulk_modulus_bounds_GPa": [35.2, 37.0], "shear_modulus_bounds_GPa": [20.6, 26.5], "universal_anisotropy_index": 1.5, "bulk_over_shear_modulus": 1.53, "young_moduli_along_x_y_z_GPa": [107, 57.4, 40.1], "linear_compressibilities_along_x_y_z_per_TPa": [6.03, 10.0, 12.4], "longitudinal_sound_speed_km_per_s": 4.06, "transverse_sound_speed_km_per_s": 2.4, "mean_sound_speed_km_per_s": 2.66, "debye_temperature_K": 279, "minimum_lattice_thermal_conductivity_W_per_m_K": 0.61}, "ground_state": {"method": "r²SCAN", "program": "dft", "energy_above_hull_meV_per_atom": 15, "magnetic_order": "none"}, "notes_on_the_results": {"notes": ["The remaining notes are on the crystal's structure and ground state.", "The crystal lies 15 meV per atom above another structure of this formula, one built by analogy with a form of Ga₂TeS₂, in space group I4_1md."]}, "run_times": {"this_property": ["r²SCAN relaxation in a fixed cell for the elastic constants, 7 runs (5 atoms, 160 k-points): from 11 s (2 steps) to 32 s (5 steps) on 4 vCPUs (AMD EPYC), summing to 3.0 min."]}}